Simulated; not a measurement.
{"formula": "ScHfNiCu", "space_group": "F-43m", "property": "orbital make-up of the electronic states", "method": {"name": "r²SCAN, with Löwdin's projections of the states", "program": "our DFT code", "known_error": "In our tests on 61 crystals, our DFT code and VASP agreed within 0.05 eV on a centre and 1 point on a share nine times in ten, but another choice of orbitals often changes a share by 10 to 60% of itself, and typically moves a centre by 0.1 eV, or by 0.3 for an early metal's d and 0.7 for a metal's p."}, "notes": ["Our DFT code projects the states on free atoms' orbitals, made orthogonal by Löwdin's method, and our own script averages over energy, so counts and shares are approximate.", "A shell's centre is the mean energy of the middle 80% of its filled states, over all its element's atoms, and its marks are the means around their 10% and 90% points. Its count includes its share of the bonds, so a formally empty shell has one too.", "Energies are from the Fermi level, and states are counted down to −12 eV, or −17 for Sc 3d and Hf 5d. A shell may have gaps between its marks, so its centre is a mean and needn't be a level. Weight in a distant band can pull a mark far out, and the centre too.", "Densities of states are of both spins, and are converged to about 5%, except beside narrow peaks and in dips. Those at the Fermi level are averaged over about 0.1 eV, so beside a steep edge they take in its tail.", "The rest of the states lies in shells that aren't named, such as most elements' outer s, or in no orbital, as between the atoms. Most metals' empty p shells aren't projected on, so their neighbours' counts and shares take in part of that weight.", "The d shell of Sc is wide enough to take in part of the neighbours' states, so its weight in the filled states and at the Fermi level can be too high.", "These states are calculated without spin–orbit coupling, which would split Hf 5d."], "structure": {"cell": {"a": 6.378}, "sites": [["Sc", "4a", 0, 0, 0], ["Hf", "4b", 0.5, 0.5, 0.5], ["Ni", "4c", 0.25, 0.25, 0.25], ["Cu", "4d", 0.75, 0.75, 0.75]], "relaxed_in": "r²SCAN", "starting_structure": "a calculated one from the Open Quantum Materials Database"}, "values": {"filled_shells": {"Sc 3d": {"electrons_per_atom": 1.9, "centre_eV": -2.34, "lower_mark_eV": -4.4, "upper_mark_eV": -0.4}, "Hf 5d": {"electrons_per_atom": 3.2, "centre_eV": -2.43, "lower_mark_eV": -4.5, "upper_mark_eV": -0.4}, "Ni 3d": {"electrons_per_atom": 8.8, "centre_eV": -2.24, "lower_mark_eV": -3.1, "upper_mark_eV": -1.3}, "Cu 3d": {"electrons_per_atom": 9.6, "centre_eV": -3.67, "lower_mark_eV": -4.1, "upper_mark_eV": -2.6}}, "states_at_the_fermi_level_per_eV_per_atom": 0.6, "mean_states_per_eV_per_atom_in_ranges_from_the_fermi_level": {"−1.5 to 0 eV": 0.64, "−0.3 to 0 eV": 0.61, "0 to 0.3 eV": 0.75, "0 to 1.5 eV": 0.9}, "shares_at_the_fermi_level_percent": {"Hf 5d": 36, "Sc 3d": 21, "Ni 3d": 17, "Cu 3d": 5, "the rest": 21}, "states_at_the_fermi_level_per_eV_per_atom_of_its_element": {"Sc 3d": 0.51, "Hf 5d": 0.86, "Ni 3d": 0.42, "Cu 3d": 0.11}}, "ground_state": {"method": "r²SCAN", "program": "our DFT code", "energy_above_hull_meV_per_atom": 85, "magnetic_order": "none"}, "notes_on_the_results": {"notes": ["Within 1.5 eV of the Fermi level the density of states, per eV and atom and averaged over about 0.1 eV, is highest (1.90) at +0.70 eV. It stays above half of that from +0.28 to +0.83 eV. Within 1.5 eV of the Fermi level it is lowest (0.14) at +1.00 eV."]}, "run_times": {"this_property": ["Our DFT code, r²SCAN single point with density of states (4 atoms, 10×10×10 k-mesh, 18×18×18 k-mesh for the density of states): 24 s on 4 vCPUs (AMD EPYC)."]}}